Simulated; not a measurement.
{"material": "Pm-3m Cu₃Au(100) on Fm-3m Al(100)", "family": "joints between two conductors", "design": {"substrate": "Al", "film": "Cu3Au", "fit": 1}, "method": "One abrupt interface between two stoichiometric slabs in vacuum, at 0 K, with the film strained to the substrate. Indices are on the axes of each space group's standard setting. Each crystal was relaxed beforehand in r²SCAN+rVV10 in VASP. The learned potential PET-MAD ranked its faces and endings, and with D3 chose the arrangement, and but for magnetic metals and some other magnets set the film's thinning and inner displacements and each slab's far face, which DFT holds as they are. r²SCAN+rVV10 in our DFT code (PAW, 480 eV, dipole correction) relaxed up to 6 Å on each side of the interface, and the same atoms of each slab alone, for up to three pairs of endings. The values are those of the pair with the highest work of separation less the cost of its two cuts, which is the potential's less what the bare slabs gain in DFT.", "check_against_measurements": {"summary": "The works were compared with published values for 30 pairs. The 6 pairs of solid elements, whose values rest on estimated surface energies, were 0.27 J/m² off (root mean square), but the 24 of a metal on a carbide, nitride or boride, mostly measured as liquid drops and then raised by 28% (the median by which the solid metals' calculated surface energies exceed their liquids' measured surface tensions), were 1.3 J/m² too high on average, and their differences hardly beat predicting none (1.15 against 1.26 J/m²). The work functions of 41 faces, nearly all of elements, were 0.31 eV off, and 0.11 eV too low on average. Works between other compounds, and the distance, are unchecked. About a fifth of the library was added after this comparison: most of its magnets, ordered alloys and semimetals, every crystal of over 24 atoms, and those with Pr, Nd or a noble gas.", "properties": {"work of separation": {"bar": "missed, with an error in a change of 1.18 J/m², against a bar of 0.45 and 1.44 for predicting no change", "least_change_taken_as_resolved": "1.45 J/m²"}, "contact potential": {"bar": "missed, with an error in a change of 0.41 eV, against a bar of 0.30 and 0.82 for predicting no change", "least_change_taken_as_resolved": "0.45 eV"}}}, "warnings": ["Nothing tests how far the two crystals would react in time, or whether this interface could be grown. Other faces, endings or oxygen contents can give very different values."], "substrate": {"formula": "Al", "space_group": "Fm-3m", "lattice_lengths_A": [3.978, 3.978, 3.978], "face": "(100)", "cells_in_the_ending": 1, "outer_planes_before_relaxing": "Al, Al at 2.0 Å", "bare_work_function_eV": 4.38}, "film": {"formula": "Cu3Au", "space_group": "Pm-3m", "lattice_lengths_A": [3.726, 3.726, 3.726], "face": "(100)", "cells_in_the_ending": 1, "outer_planes_before_relaxing": "Cu₂, CuAu at 1.9 Å", "on_the_relaxed_bare_face": "each element's outermost atom lies at a depth of 0.0 Å for Cu and 1.8 Å for Au", "note": "The lattice lengths are the unstrained crystal's, and the bare levels the strained film's.", "bare_work_function_eV": 4.49}, "fit": "5 cells of Cu₃Au(100) on 9 of Al(100), with [02-1] along [011], in 71.2 Å² and 134 atoms; the film is strained by +1.3% and +1.3% in the plane and −1.7% along its normal", "values": {"work_of_separation_J_per_m2": 3.42, "shortest_distance_across_A": 2.39, "contact_potential_eV": 0.11}, "standard_errors": {}, "definitions": {"work_of_separation_J_per_m2": "The energy to part the interface into two relaxed slabs, with the film still strained.", "shortest_distance_across_A": "The shortest distance between an atom of the substrate and one of the film.", "contact_potential_eV": "The film's work function less the substrate's, on the bare faces that join."}, "search": ["the learned potential PET-MAD, with D3's dispersion, relaxed 32 placings of 2 pairs of endings, and has a work of separation of 3.53 J/m² for this one", "Cu₃Au ends, before relaxing and in one cell of its face, in Cu₂, CuAu at 1.9 Å"], "other_endings": ["in the same DFT with Cu₃Au ending in CuAu, Cu₂ at 1.9 Å, which ranks 0.46 J/m² behind: contact potential +0.47 eV and work of separation 2.96 J/m², with a bare work function of 4.85 eV for Cu₃Au and Au–Al nearest across (its joined cell's furthest atom, of Al, moved 0.89 Å)"], "bonding": "shortest distance across 2.39 Å (Cu–Al, the film's atom first); contacts within 1.17 times their covalent radii and 0.7 Å of both atoms' shortest: Cu–Al 50.6 per nm² at 2.39–2.89 Å", "structure": {"cell_A": [[8.438, 0.0, 0.0], [0.0, 8.438, 0.0], [0.0, 0.0, 38.4]], "symbols": "Al Al Al Al Al Al Al Al Al Al Al Al Al Al Al Al Al Al Al Al Al Al Al Al Al Al Al Al Al Al Al Al Al Al Al Al Al Al Al Al Al Al Al Al Al Al Al Al Al Al Al Al Al Al Cu Au Cu Cu Cu Au Cu Cu Cu Au Cu Cu Cu Au Cu Cu Cu Au Cu Cu Cu Au Cu Cu Cu Au Cu Cu Cu Au Cu Cu Cu Au Cu Cu Cu Au Cu Cu Cu Au Cu Cu Cu Au Cu Cu Cu Au Cu Cu Cu Au Cu Cu Cu Au Cu Cu Cu Au Cu Cu Cu Au Cu Cu Cu Au Cu Cu Cu Au Cu Cu Cu Au Cu Cu", "substrate_atoms": 54, "positions_from_the_learned_potential_A": [[1.4, 1.4, 6.83], [8.44, 8.44, 8.86], [1.41, 1.41, 10.87], [8.41, 8.43, 12.86], [1.51, 1.38, 14.77], [8.33, 7.81, 17.01], [1.4, 4.22, 6.83], [8.44, 2.81, 8.86], [1.41, 4.22, 10.87], [0.03, 2.81, 12.89], [1.41, 4.22, 15.08], [0.57, 2.14, 17.06], [1.4, 7.03, 6.83], [8.44, 5.62, 8.86], [1.41, 7.03, 10.87], [8.43, 5.6, 12.89], [1.3, 7.05, 14.76], [7.75, 5.1, 17.05], [4.22, 1.4, 6.83], [2.81, 8.44, 8.86], [4.22, 1.41, 10.87], [2.84, 0.01, 12.86], [4.34, 1.54, 14.93], [2.94, 0.71, 17.04], [4.22, 4.22, 6.83], [2.81, 2.81, 8.86], [4.22, 4.22, 10.87], [2.82, 2.83, 12.89], [4.24, 4.33, 14.76], [3.53, 3.4, 17.08], [4.22, 7.03, 6.83], [2.81, 5.62, 8.86], [4.22, 7.03, 10.87], [2.79, 5.63, 12.89], [4.09, 7.17, 14.93], [2.27, 6.38, 17.07], [7.03, 1.4, 6.83], [5.62, 8.44, 8.86], [7.03, 1.41, 10.87], [5.63, 0.0, 12.92], [7.16, 1.29, 14.93], [5.63, 0.03, 16.97], [7.03, 4.22, 6.83], [5.62, 2.81, 8.86], [7.03, 4.22, 10.87], [5.63, 2.79, 12.86], [7.02, 4.12, 14.76], [6.3, 2.72, 17.02], [7.03, 7.03, 6.83], [5.62, 5.62, 8.86], [7.03, 7.03, 10.87], [5.62, 5.66, 12.86], [6.91, 6.91, 14.93], [4.97, 5.77, 17.02], [2.26, 6.78, 31.43], [3.1, 0.87, 31.57], [3.95, 7.63, 29.75], [1.42, 0.03, 29.75], [2.26, 6.78, 27.93], [3.1, 0.87, 27.91], [3.95, 7.63, 26.11], [1.42, 0.03, 26.11], [2.26, 6.78, 24.27], [3.1, 0.87, 24.27], [3.96, 7.62, 22.46], [1.42, 0.03, 22.45], [2.27, 6.78, 20.67], [3.13, 0.84, 20.63], [3.96, 7.56, 18.68], [1.41, 0.02, 18.79], [3.95, 3.4, 31.43], [4.79, 5.93, 31.57], [5.64, 4.25, 29.75], [3.1, 5.09, 29.75], [3.95, 3.41, 27.93], [4.79, 5.94, 27.91], [5.63, 4.25, 26.11], [3.1, 5.09, 26.11], [3.95, 3.41, 24.27], [4.79, 5.94, 24.27], [5.63, 4.25, 22.45], [3.12, 5.1, 22.45], [3.95, 3.39, 20.66], [4.82, 5.97, 20.63], [5.63, 4.25, 18.8], [3.15, 5.04, 18.86], [7.33, 5.09, 31.43], [8.17, 7.62, 31.57], [0.58, 5.94, 29.75], [6.48, 6.78, 29.75], [7.32, 5.09, 27.93], [8.17, 7.62, 27.91], [0.57, 5.94, 26.11], [6.48, 6.78, 26.11], [7.32, 5.09, 24.27], [8.17, 7.63, 24.27], [0.57, 5.95, 22.45], [6.48, 6.79, 22.46], [7.32, 5.11, 20.67], [8.14, 7.66, 20.63], [0.62, 5.98, 18.86], [6.55, 6.78, 18.67], [0.58, 1.72, 31.43], [1.42, 4.25, 31.57], [2.27, 2.56, 29.75], [8.17, 3.4, 29.75], [0.57, 1.72, 27.93], [1.42, 4.25, 27.91], [2.26, 2.56, 26.11], [8.17, 3.41, 26.11], [0.57, 1.72, 24.27], [1.42, 4.25, 24.27], [2.26, 2.55, 22.45], [8.15, 3.4, 22.45], [0.56, 1.71, 20.67], [1.41, 4.25, 20.66], [2.2, 2.51, 18.86], [8.11, 3.47, 18.86], [5.64, 0.03, 31.43], [6.48, 2.56, 31.57], [7.33, 0.88, 29.75], [4.79, 1.72, 29.75], [5.64, 0.03, 27.93], [6.48, 2.56, 27.91], [7.32, 0.87, 26.11], [4.79, 1.72, 26.11], [5.63, 0.03, 24.27], [6.48, 2.56, 24.27], [7.31, 0.88, 22.46], [4.79, 1.71, 22.46], [5.64, 0.03, 20.6], [6.45, 2.54, 20.63], [7.32, 0.94, 18.67], [4.73, 1.71, 18.68]], "relaxed_positions_A": [[1.4, 1.4, 6.83], [8.44, 8.44, 8.86], [1.41, 1.41, 10.87], [8.41, 8.44, 12.82], [1.49, 1.38, 14.71], [8.34, 7.8, 16.96], [1.4, 4.22, 6.83], [8.44, 2.81, 8.86], [1.41, 4.22, 10.87], [0.02, 2.81, 12.85], [1.41, 4.22, 14.99], [0.58, 2.16, 17.0], [1.4, 7.03, 6.83], [8.44, 5.62, 8.86], [1.41, 7.03, 10.87], [8.44, 5.61, 12.85], [1.32, 7.05, 14.7], [7.77, 5.08, 16.99], [4.22, 1.4, 6.83], [2.81, 8.44, 8.86], [4.22, 1.41, 10.87], [2.84, 0.0, 12.82], [4.33, 1.53, 14.85], [2.93, 0.7, 16.98], [4.22, 4.22, 6.83], [2.81, 2.81, 8.86], [4.22, 4.22, 10.87], [2.81, 2.83, 12.85], [4.25, 4.31, 14.71], [3.51, 3.41, 17.01], [4.22, 7.03, 6.83], [2.81, 5.62, 8.86], [4.22, 7.03, 10.87], [2.8, 5.63, 12.85], [4.1, 7.16, 14.85], [2.26, 6.35, 17.01], [7.03, 1.4, 6.83], [5.62, 8.44, 8.86], [7.03, 1.41, 10.87], [5.62, 0.0, 12.88], [7.14, 1.3, 14.85], [5.63, 0.02, 16.91], [7.03, 4.22, 6.83], [5.62, 2.81, 8.86], [7.03, 4.22, 10.87], [5.63, 2.79, 12.82], [7.01, 4.14, 14.7], [6.3, 2.73, 16.97], [7.03, 7.03, 6.83], [5.62, 5.62, 8.86], [7.03, 7.03, 10.87], [5.62, 5.65, 12.82], [6.91, 6.93, 14.86], [4.97, 5.75, 16.97], [2.26, 6.78, 31.37], [3.1, 0.87, 31.51], [3.95, 7.62, 29.69], [1.42, 0.03, 29.69], [2.26, 6.78, 27.87], [3.1, 0.87, 27.86], [3.95, 7.62, 26.05], [1.41, 0.03, 26.05], [2.26, 6.78, 24.22], [3.1, 0.87, 24.22], [3.95, 7.62, 22.4], [1.41, 0.03, 22.39], [2.27, 6.78, 20.6], [3.13, 0.83, 20.57], [3.95, 7.56, 18.63], [1.41, 0.02, 18.75], [3.95, 3.4, 31.37], [4.79, 5.93, 31.51], [5.64, 4.25, 29.69], [3.1, 5.09, 29.69], [3.95, 3.4, 27.87], [4.79, 5.93, 27.86], [5.63, 4.25, 26.05], [3.1, 5.09, 26.05], [3.95, 3.4, 24.22], [4.79, 5.93, 24.22], [5.63, 4.25, 22.39], [3.11, 5.09, 22.39], [3.95, 3.39, 20.6], [4.83, 5.96, 20.57], [5.63, 4.24, 18.75], [3.15, 5.04, 18.81], [7.33, 5.09, 31.37], [8.17, 7.62, 31.51], [0.58, 5.93, 29.69], [6.48, 6.78, 29.69], [7.32, 5.09, 27.87], [8.17, 7.62, 27.86], [0.57, 5.93, 26.05], [6.48, 6.78, 26.05], [7.32, 5.09, 24.22], [8.17, 7.62, 24.22], [0.57, 5.94, 22.39], [6.48, 6.79, 22.4], [7.32, 5.1, 20.6], [8.13, 7.66, 20.57], [0.62, 5.98, 18.8], [6.54, 6.77, 18.62], [0.58, 1.71, 31.37], [1.42, 4.24, 31.51], [2.27, 2.56, 29.69], [8.17, 3.4, 29.69], [0.57, 1.71, 27.87], [1.42, 4.25, 27.86], [2.26, 2.56, 26.05], [8.17, 3.4, 26.05], [0.57, 1.71, 24.22], [1.41, 4.25, 24.22], [2.26, 2.55, 22.39], [8.15, 3.4, 22.39], [0.56, 1.71, 20.6], [1.41, 4.24, 20.6], [2.21, 2.51, 18.81], [8.12, 3.45, 18.8], [5.64, 0.02, 31.37], [6.48, 2.55, 31.51], [7.33, 0.87, 29.69], [4.79, 1.71, 29.69], [5.63, 0.03, 27.87], [6.48, 2.56, 27.86], [7.32, 0.87, 26.05], [4.79, 1.71, 26.05], [5.63, 0.03, 24.22], [6.48, 2.56, 24.22], [7.31, 0.87, 22.4], [4.79, 1.71, 22.4], [5.63, 0.03, 20.53], [6.44, 2.53, 20.57], [7.33, 0.93, 18.63], [4.74, 1.72, 18.63]], "largest_force_eV_per_A": 0.019}, "run_times": ["structure search with the learned potential PET-MAD and D3 (134 atoms): 271 s on 16 vCPUs (AMD EPYC).", "r²SCAN+rVV10 relaxation of a slab in our DFT code, 5 runs (54 to 134 atoms): 31 to 250 s each on 16 vCPUs (AMD EPYC, Intel Xeon).", "r²SCAN+rVV10 single point of a slab in our DFT code, 5 runs (54 to 134 atoms): 14 to 520 s each on 16 vCPUs (AMD EPYC, Intel Xeon)."]}